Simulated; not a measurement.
{"formula": "Hf4Ti2Ga3C3", "space_group": "C2/c", "property": "Bader charges", "method": {"name": "r²SCAN, with Bader's analysis of the density", "program": "our DFT code", "known_error": "In our tests on over 100 crystals, our DFT code's and VASP's mean charges of an element differed by 0.01 e in the median, and by about 0.3 e at most, in perchlorates, where our DFT code's match a calculation with all the electrons."}, "notes": ["A Bader charge is not an oxidation state: in a salt it's usually smaller, and in an alloy it also counts how the atoms share the space.", "Our own script averages the atoms' charges, and gives any maximum of the density on a bond between two like atoms of a non-metal or metalloid to those atoms.", "Electrons between the atoms, as in an electride, count as an atom's unless the density has a maximum there.", "The values leave out spin–orbit coupling."], "structure": {"cell": {"a": 9.646, "b": 5.569, "c": 14.018, "beta": 103.23}, "sites": [["Hf", "8f", 0.1142, 0.0823, 0.0927], ["Hf", "8f", 0.2187, 0.0838, 0.4073], ["Ti", "8f", 0.0569, 0.4162, 0.9192], ["Ga", "4e", 0, 0.8773, 0.25], ["Ga", "8f", 0.1471, 0.4361, 0.2499], ["C", "4c", 0.25, 0.25, 0], ["C", "8f", 0.082, 0.254, 0.5]], "relaxed_in": "r²SCAN", "starting_structure": "a calculated one from the Open Quantum Materials Database"}, "values": {"mean_charges_e": {"Hf": 1.69, "Ti": 1.52, "Ga": -1.06, "C": -2.2}, "mean_basin_volumes_Å3": {"Hf": 13.6, "Ti": 9.7, "Ga": 22.9, "C": 13.7}}, "ground_state": {"method": "r²SCAN", "program": "our DFT code", "energy_above_hull_meV_per_atom": 20, "magnetic_order": "none"}, "run_times": {"this_property": ["Our DFT code, r²SCAN single point with Bader charges (24 atoms, 243 k-points): 75 s on 16 vCPUs (Intel Xeon)."]}}